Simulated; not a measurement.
{"formula": "AgBiP2Se6", "space_group": "R-3", "property": "point defect", "of": {"defect": "I on Se's site", "site": ["Se", "18f", 0.0009, 0.3746, 0.6274]}, "method": {"name": "HSE06 supercell at one k-point, with the atoms held where r²SCAN+rVV10 left them after a search in PBEsol, and corrected for its size", "program": "VASP 6.6.1, with our DFT code for the band gap and the permittivities, our DFT code for the step to the valence-band top, and pydefect 0.10.1 for the correction", "known_error": "Twenty donors' levels were 0.13 eV from measured ones on average, but the eight deeper than 0.1 eV were 0.3 off and the worst 1.2. Any check of this hybrid's levels against measurement, here or in the notes, used r²SCAN's step from the supercell's highest filled level to the valence-band top. None was repeated with the hybrid's own step, which is used here. That step is calculated in our DFT code, and is taken to be the same in VASP."}, "notes": ["Only the nearest neighbours are listed, so longer bonds may be left out.", "The remaining notes are on the crystal's structure and ground state.", "r²SCAN+rVV10 puts Cu's and Ag's filled d levels too high, so such a compound's gap is typically 0.6 to 1.1 eV too narrow, and can close.", "With spin–orbit coupling a gap in r²SCAN+rVV10 is usually too narrow, so it needn't be nearer the real one than the gap without."], "caution": "Some of these results are doubtful; see the notes after them.", "structure": {"cell": {"a": 6.665, "c": 40.044}, "sites": [["Ag", "6c", 0, 0, 0.0932], ["Bi", "6c", 0, 0, 0.4125], ["P", "6c", 0, 0, 0.2223], ["P", "6c", 0, 0, 0.2789], ["Se", "18f", 0.0009, 0.3746, 0.6274], ["Se", "18f", 0.0113, 0.6475, 0.8716]], "relaxed_in": "r²SCAN+rVV10", "starting_structure": "a measured one from the Crystallography Open Database"}, "values": {"host_band_gap_eV": 2.04, "stable_charges": [1, -1], "further_charges_may_be_stable": true, "transition_levels": [{"charges": "+1/-1", "above_valence_band_eV": 1.08, "below_conduction_band_eV": 0.96}]}, "ground_state": {"method": "r²SCAN+rVV10", "program": "our DFT code", "energy_above_hull_meV_per_atom": 0, "magnetic_order": "none"}, "notes_on_the_results": {"notes": ["Charges from +3 to −1 were calculated, in a supercell of 60 atoms whose images lie 11.5 Å apart. There, at one mean-value k-point, away from Γ, VASP relaxed 16 defect structures with PBEsol, and then, with r²SCAN+rVV10, the best at each charge that the defect held. A relaxation stops, often at its first step in the second functional, once it is predicted to gain under 4 meV more in the first or 8 meV in the second, and that gain is counted. One that runs out of steps may have up to 50 meV left. The size correction (after Kumagai and Oba) uses a static permittivity taken as 8 to 25 by axis. In our DFT code's perturbation theory with r²SCAN a polar vibration is too near zero in frequency to fix the permittivity, and that vibration is taken as real and very soft. Of two sites it is on the one that is lowest at a charge of +1, by 0.17 eV in PBEsol. Its other charges were started only there, and on another site its levels may differ.", "VASP then ran HSE06 on three of the defect's structures and on the perfect cell, with the atoms held. Those are the states that were stable in r²SCAN or might become so, and the hybrid hasn't tested any other charge. The valence-band top is the perfect cell's highest level, moved by HSE06's own step from its k-point to the true top, and the gap of 2.0 eV is HSE06's by our DFT code. These values leave out spin–orbit coupling, which narrows the ground state's gap by 0.36 eV. The step from the perfect cell's highest filled level to the valence-band top is 0.12 eV, by two HSE06 runs in our DFT code on r²SCAN+rVV10's structures: the perfect supercell at its one k-point, and the crystal's own cell on a k-mesh. Having only one k-point shifts that level, usually downwards through the exact exchange, and counting the step from it cancels that error.", "As the Fermi level rises through the gap, the defect's charge goes from +1 to −1. (+1/−1) lies 1.08 eV above the valence-band top and 0.96 eV below the conduction-band bottom. It takes more than one electron at once, but there the charge 0 lies 0.08 eV higher, so near that a negative U isn't shown.", "Counting from the valence-band top, the study from r²SCAN+rVV10's energies, in the same gap, has (+1/−1) at 1.07 eV.", "At a charge of +1, it has 1 P at 2.50 Å, where Se had 1 P at 2.19 Å, and lies 0.3 Å off the site. At a charge of −1, it has 1 Bi at 2.97 Å, 1 Ag at 3.11 Å, 1 P at 3.22 Å and 3 Se at 3.38 to 3.60 Å, where Se had 1 P at 2.19 Å, 1 Bi at 2.96 Å, 1 Ag at 3.01 Å and 2 Se at 3.63 to 3.78 Å, and lies 0.8 Å off the site, and one Se atom has moved 0.8 Å away from the defect's site.", "The remaining notes are on the crystal's structure and ground state.", "The ground state's band edges weren't searched for again with spin–orbit coupling, so its gap with that may be too wide."]}, "run_times": {"this_property": ["Our DFT code, r²SCAN single point (20 atoms, 25 k-points): 11 s on 4 vCPUs (AMD EPYC).", "Our DFT code, r²SCAN single point (20 atoms, 98 k-points): 10 s on 16 vCPUs (AMD EPYC).", "Our DFT code, r²SCAN single point with band energies, 3 runs (20 atoms, 25 k-points): from 8 s (bands at 19 k-points) to 10 s (bands at 41 k-points) on 16 vCPUs (AMD EPYC), summing to 27 s.", "Our DFT code, r²SCAN single point with band energies (20 atoms, 49 k-points, bands at 4 k-points): 20 s on 4 vCPUs (AMD EPYC).", "Our DFT code, HSE06 single point with band energies (20 atoms, 25 k-points, bands at 3 k-points): 3.7 min on 16 vCPUs (AMD EPYC).", "Our DFT code, r²SCAN DFPT Γ-point phonons, permittivity and Born charges with their ground state (20 atoms, 32 k-points, further k-points of its own for the field's response): 3.4 min on 16 vCPUs (AMD EPYC).", "pydefect, finite-size charge corrections, 17 runs: 2 to 3 s each on 4 vCPUs, summing to 36 s.", "Our DFT code, HSE06 single point of the perfect supercell for the step to the valence-band top (60 atoms, 1 k-point): 47 s on 16 vCPUs (Intel Xeon).", "Our DFT code, HSE06 single point with band edges for the step to the valence-band top (20 atoms, 50 k-points): 85 s on 16 vCPUs (Intel Xeon).", "Its runs, timed or not, include those on the perfect crystal, and the semilocal search for the defect's structures."]}}